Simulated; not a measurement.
{"series": "decomposition of an adsorbed fragment, as the strain changes (reaction: GeH₃* → GeH₂* + H*; crystal: Si; face: (001)-2×1; cover of the other sites: none; other atom's group: H; at the two atoms of one dimer (Si–GeH₃ and Si–H))", "what_changes": "the strain", "about": "These values are gathered from the members' own records, and the series may have further members that aren't given here. A pair of members is compared in the methods that have both. The methods disagree on it if two put it in opposite orders, each by more than any stated margin, and it's otherwise too close to tell if one is within that margin. Signs are counted likewise. A percentage is null where the mean size is within the margin. Agreement between methods doesn't show that they're right.", "quantities": [{"quantity": "the barrier from the lowest earlier minimum on the surface to the saddle, in eV", "methods_and_checks": ["Plane-wave PAW DFT on slabs in the DFT code, with no zero-point terms. A learned potential proposed the structures, r²SCAN+rVV10 converged them, and any other method is a single point on those. This sort of step missed our check against measurements. Against a barrier that we estimated from the measured lifetime of SiH₃ on Si(001) and an assumed prefactor, with zero-point terms added and the lowest of our mechanisms, r²SCAN+rVV10 was 0.34 eV too low (36% of its size). On the same structures the error was 0.34 eV (37%) in HSE06-D3(BJ), 0.53 eV (56%) in rev-vdW-DF2, 0.40 eV (43%) in RPBE. RPBE has no dispersion term, so can put a state that dispersion binds, as it does a large adsorbed molecule, far too high. The methods' agreement is therefore also counted without it."], "members": [{"member": "strained by −3.0% in its plane", "note": "Its own record lists a doubt. In one of its states a bare dimer is flat, and the methods disagree on what that costs.", "r²SCAN+rVV10": 0.71, "HSE06-D3(BJ)": 0.82, "rev-vdW-DF2": 0.82, "RPBE": 0.89}, {"member": "strained by −1.5% in its plane", "note": "Its own record says why its value may be off, so it's left out here."}, {"member": "none", "note": "Its own record says why its value may be off, so it's left out here."}, {"member": "strained by +1.5% in its plane", "note": "No path was found."}, {"member": "strained by +3.0% in its plane", "note": "Its own record lists a doubt. In one of its states a bare dimer is flat, and the methods disagree on what that costs.", "r²SCAN+rVV10": 0.59, "HSE06-D3(BJ)": 0.67, "rev-vdW-DF2": 0.56, "RPBE": 0.69}], "agreement": {"margin": 0.03, "all methods but RPBE": {"on_each_member's_sign": {"agree": 2, "disagree": 0}, "on_each_pair's_order": {"agree": 1, "disagree": 0}}, "all methods": {"on_each_member's_sign": {"agree": 2, "disagree": 0}, "on_each_pair's_order": {"agree": 1, "disagree": 0}}, "HSE06-D3(BJ) against r²SCAN+rVV10": {"on_each_member's_sign": {"agree": 2, "disagree": 0}, "on_each_pair's_order": {"agree": 1, "disagree": 0}, "mean_difference": 0.095, "mean_absolute_difference_as_percent_of_the_mean_size": 14.6, "mean_absolute_difference_in_changes_between_members_as_percent_of_their_mean_size": 25.0}, "rev-vdW-DF2 against r²SCAN+rVV10": {"on_each_member's_sign": {"agree": 2, "disagree": 0}, "on_each_pair's_order": {"agree": 1, "disagree": 0}, "mean_difference": 0.04, "mean_absolute_difference_as_percent_of_the_mean_size": 10.8, "mean_absolute_difference_in_changes_between_members_as_percent_of_their_mean_size": 116.7}, "RPBE against r²SCAN+rVV10": {"on_each_member's_sign": {"agree": 2, "disagree": 0}, "on_each_pair's_order": {"agree": 1, "disagree": 0}, "mean_difference": 0.14, "mean_absolute_difference_as_percent_of_the_mean_size": 21.5, "mean_absolute_difference_in_changes_between_members_as_percent_of_their_mean_size": 66.7}}}, {"quantity": "the largest rise on the whole way from the reactants to the products, any desorption included, in eV", "methods_and_checks": ["Plane-wave PAW DFT on slabs in the DFT code, with no zero-point terms. A learned potential proposed the structures, r²SCAN+rVV10 converged them, and any other method is a single point on those. This sort of step missed our check against measurements. Against a barrier that we estimated from the measured lifetime of SiH₃ on Si(001) and an assumed prefactor, with zero-point terms added and the lowest of our mechanisms, r²SCAN+rVV10 was 0.34 eV too low (36% of its size). On the same structures the error was 0.34 eV (37%) in HSE06-D3(BJ), 0.53 eV (56%) in rev-vdW-DF2, 0.40 eV (43%) in RPBE. RPBE has no dispersion term, so can put a state that dispersion binds, as it does a large adsorbed molecule, far too high. The methods' agreement is therefore also counted without it."], "members": [{"member": "strained by −3.0% in its plane", "note": "Its own record lists a doubt. In one of its states a bare dimer is flat, and the methods disagree on what that costs.", "r²SCAN+rVV10": 0.71, "HSE06-D3(BJ)": 0.82, "rev-vdW-DF2": 0.82, "RPBE": 0.89}, {"member": "strained by −1.5% in its plane", "note": "Its own record says why its value may be off, so it's left out here."}, {"member": "none", "note": "Its own record says why its value may be off, so it's left out here."}, {"member": "strained by +1.5% in its plane", "note": "No path was found."}, {"member": "strained by +3.0% in its plane", "note": "Its own record lists a doubt. In one of its states a bare dimer is flat, and the methods disagree on what that costs.", "r²SCAN+rVV10": 0.59, "HSE06-D3(BJ)": 0.67, "rev-vdW-DF2": 0.56, "RPBE": 0.69}], "agreement": {"margin": 0.03, "all methods but RPBE": {"on_each_member's_sign": {"agree": 2, "disagree": 0}, "on_each_pair's_order": {"agree": 1, "disagree": 0}}, "all methods": {"on_each_member's_sign": {"agree": 2, "disagree": 0}, "on_each_pair's_order": {"agree": 1, "disagree": 0}}, "HSE06-D3(BJ) against r²SCAN+rVV10": {"on_each_member's_sign": {"agree": 2, "disagree": 0}, "on_each_pair's_order": {"agree": 1, "disagree": 0}, "mean_difference": 0.095, "mean_absolute_difference_as_percent_of_the_mean_size": 14.6, "mean_absolute_difference_in_changes_between_members_as_percent_of_their_mean_size": 25.0}, "rev-vdW-DF2 against r²SCAN+rVV10": {"on_each_member's_sign": {"agree": 2, "disagree": 0}, "on_each_pair's_order": {"agree": 1, "disagree": 0}, "mean_difference": 0.04, "mean_absolute_difference_as_percent_of_the_mean_size": 10.8, "mean_absolute_difference_in_changes_between_members_as_percent_of_their_mean_size": 116.7}, "RPBE against r²SCAN+rVV10": {"on_each_member's_sign": {"agree": 2, "disagree": 0}, "on_each_pair's_order": {"agree": 1, "disagree": 0}, "mean_difference": 0.14, "mean_absolute_difference_as_percent_of_the_mean_size": 21.5, "mean_absolute_difference_in_changes_between_members_as_percent_of_their_mean_size": 66.7}}}, {"quantity": "the reaction energy, in eV", "methods_and_checks": ["Plane-wave PAW DFT on slabs in the DFT code, with no zero-point terms. A learned potential proposed the structures, r²SCAN+rVV10 converged them, and any other method is a single point on those. This sort of step missed our check against measurements. Against a barrier that we estimated from the measured lifetime of SiH₃ on Si(001) and an assumed prefactor, with zero-point terms added and the lowest of our mechanisms, r²SCAN+rVV10 was 0.34 eV too low (36% of its size). On the same structures the error was 0.34 eV (37%) in HSE06-D3(BJ), 0.53 eV (56%) in rev-vdW-DF2, 0.40 eV (43%) in RPBE. RPBE has no dispersion term, so can put a state that dispersion binds, as it does a large adsorbed molecule, far too high. The methods' agreement is therefore also counted without it."], "members": [{"member": "strained by −3.0% in its plane", "note": "Its own record lists a doubt. In one of its states a bare dimer is flat, and the methods disagree on what that costs.", "r²SCAN+rVV10": -1.09, "HSE06-D3(BJ)": -1.05, "rev-vdW-DF2": -0.97, "RPBE": -0.87}, {"member": "strained by −1.5% in its plane", "note": "Its own record lists a doubt.", "r²SCAN+rVV10": -1.07, "HSE06-D3(BJ)": -1.02, "rev-vdW-DF2": -0.95, "RPBE": -0.86}, {"member": "none", "note": "Its own record lists a doubt.", "r²SCAN+rVV10": -1.05, "HSE06-D3(BJ)": -0.97, "rev-vdW-DF2": -0.94, "RPBE": -0.86}, {"member": "strained by +1.5% in its plane", "r²SCAN+rVV10": -1.01, "HSE06-D3(BJ)": -0.93, "rev-vdW-DF2": -0.91, "RPBE": -0.84}, {"member": "strained by +3.0% in its plane", "note": "Its own record lists a doubt. In one of its states a bare dimer is flat, and the methods disagree on what that costs.", "r²SCAN+rVV10": -0.99, "HSE06-D3(BJ)": -0.84, "rev-vdW-DF2": -0.85, "RPBE": -0.72}], "agreement": {"margin": 0.03, "all methods but RPBE": {"on_each_member's_sign": {"agree": 5, "disagree": 0}, "on_each_pair's_order": {"agree": 5, "disagree": 0, "too_close_to_tell": 5}}, "all methods": {"on_each_member's_sign": {"agree": 5, "disagree": 0}, "on_each_pair's_order": {"agree": 3, "disagree": 0, "too_close_to_tell": 7}}, "HSE06-D3(BJ) against r²SCAN+rVV10": {"on_each_member's_sign": {"agree": 5, "disagree": 0}, "on_each_pair's_order": {"agree": 7, "disagree": 0, "too_close_to_tell": 3}, "mean_difference": 0.08, "mean_absolute_difference_as_percent_of_the_mean_size": 7.7, "mean_absolute_difference_in_changes_between_members_as_percent_of_their_mean_size": 96.2}, "rev-vdW-DF2 against r²SCAN+rVV10": {"on_each_member's_sign": {"agree": 5, "disagree": 0}, "on_each_pair's_order": {"agree": 5, "disagree": 0, "too_close_to_tell": 5}, "mean_difference": 0.118, "mean_absolute_difference_as_percent_of_the_mean_size": 11.3, "mean_absolute_difference_in_changes_between_members_as_percent_of_their_mean_size": 34.6}, "RPBE against r²SCAN+rVV10": {"on_each_member's_sign": {"agree": 5, "disagree": 0}, "on_each_pair's_order": {"agree": 3, "disagree": 0, "too_close_to_tell": 7}, "mean_difference": 0.212, "mean_absolute_difference_as_percent_of_the_mean_size": 20.3, "mean_absolute_difference_in_changes_between_members_as_percent_of_their_mean_size": 88.5}}}]}